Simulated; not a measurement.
{"material": "NbO on 6H-SiC(000-1)", "family": "contacts to silicon carbide", "design": {"semiconductor": "6H-SiC", "face": "(000-1)", "contact": "NbO"}, "name": "NbO on 6H-SiC(000-1)", "semiconductor": "6H-SiC", "semiconductor_face": "(000-1)", "contact": "NbO", "contact_structure": "relaxed from COD 1010410", "contact_space_group": "Pm-3m", "spin": "none, so any magnetic order is left out", "terminating_element": null, "segregated_element": null, "method": "Periodic cells of alternating semiconductor and contact, each with two interfaces and its own orientation of the contact, which takes the strain. The learned potential PET-MAD chose each cell's endings and arrangement. Our DFT code then relaxed all but the semiconductor's middle in r²SCAN (PAW, 480 eV). A barrier joins r²SCAN's Fermi level to the bulk's HSE06 band edges through the electrostatic potential in that middle, with spin–orbit coupling in the valence edge. It is the named face's, and the interface energy is the mean of that face's and the opposite one's. The interface energy is against the bulk semiconductor and the strained contact, whose strain energy is the learned potential's, at the chemical potentials given, which are in the middle of any range that is left free, and against the pure element for any added atoms. That with no reservoir has each cell at the potentials that favour it least, of those that the two crystals allow. A relaxation has settled once its forces are under 0.12 eV/Å and the next step promises under 0.03 eV, or once they are under 0.35 eV/Å and two steps have gained under 0.03 eV.", "check_against_measurements": {"summary": "This method failed its comparison with measurements on such contacts. Against 8 published barriers of cleanly laid or reacted contacts on bare 6H-SiC, it was 0.39 eV off (root mean square), and 0.18 eV too high on average. Seven more, on oxygen-covered 3C-SiC, were 0.71 eV too low. Over all 15, the difference between two contacts was 0.51 eV off, which is worse than the 0.41 eV of predicting none, and had the right sign in only 12 of 23 pairs that differ by 0.2 eV or more. Most compounds, and interface energies, are unchecked. The calculated gaps are 0.11 to 0.14 eV under the measured ones in Hara's thesis (Kyoto University). So these values are this method's, and aren't known to be a real contact's.", "properties": {}}, "notes": ["on this polar face the barrier is rough, as the potential's slope in the semiconductor's middle is followed in a straight line to the face", "every interface is clean and at 0 K; the search lets the outer 3 to 4 Å of each crystal mix, which for a reactive metal can take up most or all of the contact, as that may be only 11 Å thick", "the search is short and can miss the lowest arrangement, and the barriers have no image lowering or band bending", "the k-mesh is shifted to leave out the zone's centre, so states at a band's very edge aren't sampled; a negative barrier means that the Fermi level lies in the band, and its size is rough", "VASP supplied the band edges' small steps from the k-mesh to the true extrema, and the spin–orbit shift", "the search could add or remove outer atoms, so the element that meets the contact needn't be the one that usually ends this face"], "caution": "Some of these results are doubtful; see the notes after them.", "electron_barrier_eV": 2.04, "hole_barrier_eV": 0.87, "hse06_band_gap_eV": 2.91, "interface_energy_J_per_m2": -1.0, "interface_energy_with_no_reservoir_J_per_m2": 1.97, "values_are": "means over the cells", "cells_without_a_result": 0, "barrier_standard_error_eV": 0.27, "barrier_standard_error_is": "from the 0.27 eV by which such a contact's cells usually scatter", "chemical_potentials_against_the_elements_eV": {"Si": -0.36, "C": -0.36, "Nb": -2.22, "O": -2.22}, "cells": [{"contact_face": "(111)", "contact_strains_percent": [3.2, 3.2], "area_angstrom2": 32.8, "formula": "C36Nb15O20Si39", "electron_barrier_eV": 2.04, "hole_barrier_eV": 0.87, "interface_energy_J_per_m2": -1.0, "rough_electron_barrier_at_the_opposite_face_eV": -0.07, "k_mesh": [6, 6, 1], "largest_force_eV_per_angstrom": 0.201, "relaxation_settled": false, "thickest_mixed_layer_angstrom": 0.0, "contact_atoms": 35, "contact_atoms_over_3.6_angstrom_from_the_semiconductors": 21, "structure_from_the_learned_potential": {"lattice_angstrom": [[6.153, 0.0, 0.0], [3.077, 5.329, 0.0], [-1.351, -2.561, 37.706]], "species": ["O", "O", "O", "Nb", "Nb", "Nb", "O", "O", "O", "O", "Si", "Si", "Si", "Si", "C", "C", "C", "C", "Si", "Si", "Si", "Si", "C", "C", "C", "C", "Si", "Si", "Si", "Si", "C", "C", "C", "C", "Si", "Si", "Si", "Si", "C", "C", "C", "C", "Si", "Si", "Si", "Si", "C", "C", "C", "C", "Si", "Si", "Si", "Si", "C", "C", "C", "C", "Si", "Si", "Si", "Si", "C", "C", "C", "C", "Si", "Si", "Si", "Si", "C", "C", "C", "C", "Si", "Si", "Si", "Si", "C", "C", "C", "C", "Si", "Si", "Si", "O", "O", "O", "O", "Nb", "Nb", "Nb", "O", "O", "O", "Nb", "Nb", "Nb", "O", "O", "O", "Nb", "Nb", "Nb", "O", "O", "O", "Nb", "Nb", "Nb"], "cartesian_positions_angstrom": [[3.073, 0.007, -14.459], [7.691, 2.671, -14.459], [9.23, 5.335, -14.459], [4.617, 1.055, -13.347], [6.014, 3.479, -13.348], [3.216, 3.476, -13.347], [7.693, 4.448, -12.049], [6.056, 1.841, -12.023], [3.176, 1.839, -12.025], [4.617, 4.333, -12.024], [6.146, 1.784, -10.361], [4.616, 4.435, -10.362], [3.086, 1.784, -10.362], [7.692, 4.444, -10.365], [1.539, 0.891, -9.8], [6.158, 3.558, -9.763], [3.073, 3.558, -9.764], [4.616, 0.887, -9.763], [1.538, 0.89, -7.87], [4.615, 0.89, -7.856], [6.154, 3.556, -7.856], [3.076, 3.556, -7.857], [6.152, 5.332, -7.256], [1.539, 2.665, -7.256], [0.002, 0.003, -7.256], [4.615, 2.667, -7.254], [0.002, 0.002, -5.346], [1.539, 2.664, -5.346], [6.154, 5.331, -5.345], [4.616, 2.666, -5.345], [4.616, 0.888, -4.728], [6.154, 3.553, -4.727], [1.539, 0.889, -4.726], [3.077, 3.553, -4.728], [4.615, 0.888, -2.831], [6.153, 3.553, -2.831], [1.538, 0.888, -2.831], [3.077, 3.553, -2.831], [3.077, 1.776, -2.204], [4.615, 4.441, -2.204], [6.153, 1.776, -2.204], [7.692, 4.441, -2.204], [3.077, 1.776, -0.317], [4.615, 4.441, -0.317], [6.153, 1.776, -0.317], [7.692, 4.441, -0.317], [0.0, 0.0, 0.307], [1.538, 2.664, 0.307], [6.153, 5.329, 0.307], [4.615, 2.664, 0.307], [0.0, 0.0, 2.2], [1.538, 2.664, 2.2], [6.153, 5.329, 2.2], [4.615, 2.664, 2.2], [3.077, 1.776, 2.831], [4.615, 4.441, 2.831], [6.153, 1.776, 2.831], [7.692, 4.441, 2.831], [3.076, 1.776, 4.721], [4.612, 4.437, 4.727], [6.155, 1.775, 4.723], [7.693, 4.437, 4.721], [4.613, 0.884, 5.34], [6.155, 3.554, 5.347], [1.542, 0.886, 5.348], [3.072, 3.547, 5.355], [4.621, 0.888, 7.227], [6.157, 3.545, 7.239], [1.537, 0.889, 7.241], [3.066, 3.542, 7.26], [6.155, 0.008, 7.835], [4.627, 2.656, 7.834], [7.668, 2.647, 7.877], [3.084, -0.0, 7.882], [3.069, 5.262, 9.724], [4.558, 2.685, 9.724], [3.095, 0.006, 9.79], [1.571, 2.679, 9.82], [3.072, 3.544, 10.246], [4.626, 0.89, 10.381], [1.555, 0.865, 10.42], [6.146, 3.573, 10.42], [5.166, 1.202, 12.156], [1.155, 0.568, 12.203], [5.69, 3.375, 12.202], [4.358, 4.288, 12.645], [1.885, 1.09, 13.61], [6.503, 3.754, 13.61], [4.588, 0.87, 13.669], [4.969, 4.641, 14.878], [3.262, 1.748, 14.975], [7.764, 4.611, 14.977], [4.794, 2.785, 16.036], [0.196, 0.098, 16.034], [1.749, 2.784, 16.077], [1.818, 0.94, 17.192], [4.722, 0.95, 17.212], [6.341, 3.766, 17.193], [7.853, 4.564, 18.476], [4.809, 4.553, 18.455], [3.264, 1.863, 18.472], [4.717, 2.822, 19.694], [1.813, 2.824, 19.694], [0.188, 0.009, 19.697], [1.702, 1.007, 20.834], [4.818, 1.008, 20.833], [6.339, 3.644, 20.831], [7.797, 4.599, 22.093], [4.889, 4.6, 22.094], [3.263, 1.789, 22.094]]}, "structure_relaxed_in_r2scan": {"lattice_angstrom": [[6.153, 0.0, 0.0], [3.077, 5.329, 0.0], [-1.343, -2.552, 37.557]], "species": ["O", "O", "O", "Nb", "Nb", "Nb", "O", "O", "O", "O", "Si", "Si", "Si", "Si", "C", "C", "C", "C", "Si", "Si", "Si", "Si", "C", "C", "C", "C", "Si", "Si", "Si", "Si", "C", "C", "C", "C", "Si", "Si", "Si", "Si", "C", "C", "C", "C", "Si", "Si", "Si", "Si", "C", "C", "C", "C", "Si", "Si", "Si", "Si", "C", "C", "C", "C", "Si", "Si", "Si", "Si", "C", "C", "C", "C", "Si", "Si", "Si", "Si", "C", "C", "C", "C", "Si", "Si", "Si", "Si", "C", "C", "C", "C", "Si", "Si", "Si", "O", "O", "O", "O", "Nb", "Nb", "Nb", "O", "O", "O", "Nb", "Nb", "Nb", "O", "O", "O", "Nb", "Nb", "Nb", "O", "O", "O", "Nb", "Nb", "Nb"], "cartesian_positions_angstrom": [[3.086, -0.005, -14.441], [7.692, 2.675, -14.441], [9.223, 5.324, -14.443], [4.615, 1.038, -13.356], [6.023, 3.477, -13.357], [3.207, 3.478, -13.356], [7.693, 4.441, -12.068], [6.058, 1.83, -12.03], [3.172, 1.831, -12.03], [4.614, 4.331, -12.031], [6.145, 1.781, -10.378], [4.615, 4.431, -10.378], [3.085, 1.781, -10.378], [7.692, 4.441, -10.384], [1.538, 0.888, -9.804], [6.158, 3.555, -9.771], [3.072, 3.556, -9.771], [4.615, 0.882, -9.772], [1.538, 0.888, -7.883], [4.615, 0.887, -7.872], [6.154, 3.554, -7.872], [3.076, 3.553, -7.872], [6.152, 5.33, -7.258], [1.538, 2.663, -7.258], [0.001, 0.001, -7.258], [4.615, 2.664, -7.257], [0.0, 0.0, -5.353], [1.538, 2.664, -5.353], [6.153, 5.329, -5.353], [4.615, 2.665, -5.353], [4.615, 0.888, -4.729], [6.154, 3.553, -4.729], [1.538, 0.888, -4.728], [3.077, 3.553, -4.729], [4.615, 0.888, -2.831], [6.153, 3.553, -2.831], [1.538, 0.888, -2.831], [3.077, 3.553, -2.831], [3.077, 1.776, -2.204], [4.615, 4.441, -2.204], [6.153, 1.776, -2.204], [7.692, 4.441, -2.204], [3.077, 1.776, -0.317], [4.615, 4.441, -0.317], [6.153, 1.776, -0.317], [7.692, 4.441, -0.317], [0.0, 0.0, 0.307], [1.538, 2.664, 0.307], [6.153, 5.329, 0.307], [4.615, 2.664, 0.307], [0.0, 0.0, 2.2], [1.538, 2.664, 2.2], [6.153, 5.329, 2.2], [4.615, 2.664, 2.2], [3.077, 1.776, 2.831], [4.615, 4.441, 2.831], [6.153, 1.776, 2.831], [7.692, 4.441, 2.831], [3.074, 1.775, 4.726], [4.613, 4.439, 4.73], [6.152, 1.776, 4.728], [7.689, 4.439, 4.726], [4.611, 0.886, 5.342], [6.153, 3.554, 5.344], [1.54, 0.886, 5.343], [3.071, 3.549, 5.349], [4.623, 0.892, 7.235], [6.158, 3.547, 7.24], [1.536, 0.895, 7.239], [3.068, 3.547, 7.262], [6.159, 0.011, 7.841], [4.627, 2.663, 7.842], [7.672, 2.652, 7.876], [3.08, 0.002, 7.876], [3.069, 5.264, 9.731], [4.556, 2.689, 9.731], [3.095, 0.01, 9.782], [1.57, 2.682, 9.806], [3.069, 3.548, 10.288], [4.627, 0.894, 10.377], [1.557, 0.878, 10.415], [6.154, 3.574, 10.416], [5.129, 1.185, 12.148], [1.136, 0.585, 12.181], [5.69, 3.355, 12.181], [4.389, 4.31, 12.598], [1.836, 1.066, 13.634], [6.456, 3.722, 13.634], [4.488, 0.815, 13.651], [4.7, 4.49, 14.769], [3.237, 1.957, 14.852], [7.928, 4.489, 14.851], [4.838, 2.755, 15.979], [0.19, 0.147, 15.979], [1.672, 2.742, 16.012], [1.804, 0.946, 17.127], [4.717, 0.946, 17.111], [6.336, 3.753, 17.127], [7.888, 4.547, 18.356], [4.786, 4.54, 18.351], [3.266, 1.892, 18.356], [4.838, 2.754, 19.525], [1.695, 2.755, 19.523], [0.189, 0.148, 19.524], [1.746, 0.993, 20.7], [4.79, 0.989, 20.698], [6.348, 3.679, 20.7], [7.822, 4.591, 21.953], [4.875, 4.591, 21.952], [3.273, 1.814, 21.952]]}}], "notes_on_the_results": {"notes": ["the relaxation of cell 1 stopped before it had settled, so those values aren't a fully relaxed interface's", "a negative interface energy may mean that the two crystals gain by reacting, or may come from where a free chemical potential was put in its range. The barrier is that of the arrangements found, and another search could give a different one", "the search could add or remove atoms at the chemical potentials given, as if from a reservoir, and the interface energy includes what that gained; had the two crystals been their only source, with pure elements left over, the same cells would give 1.97 J/m², or less if those elements reacted in turn"]}, "run_times": ["structure search with the learned potential PET-MAD (110 atoms): 549 s on 16 vCPUs (AMD EPYC).", "r²SCAN relaxation in our DFT code (110 atoms): 601 s on 16 vCPUs (AMD EPYC).", "r²SCAN single point in our DFT code (110 atoms): 165 s on 16 vCPUs (AMD EPYC)."]}